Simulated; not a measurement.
{"formula": "GdRh5", "space_group": "P6/mmm", "property": "magnetic ground state among collinear orders", "method": {"name": "r²SCAN", "program": "dft", "known_error": "On compounds whose moments are Gd's in our tests, it told rightly whether a magnet has a net moment or is an antiferromagnet in 74 of 88, and gave a net moment to 14 of the 68 antiferromagnets. Its competing phases and elements may have used one too. Put on one zero, their energies agreed within 0.13 meV per atom in nine of ten, but about one magnetic run in fifty ended in another state."}, "notes": ["The moments are spins alone, and a site's is that within a sphere whose radius is about 0.4 of its atom's shortest bond.", "A label such as Rh1 counts that element's sites, in the structure's order.", "The polarisation is averaged over about 0.1 eV.", "r²SCAN can choose the wrong magnetic order in a metal."], "caution": "Some of these results are doubtful; see the notes after them.", "values": {"magnetic_order": "ferromagnetic", "kind_of_order_is_decided_in_this_method": false, "net_moment_μB_per_formula_unit": 6.88, "magnetisation_T": 0.8, "site_moments_μB": {"Gd": 7.04, "Rh1": -0.05, "Rh2": -0.07}, "spin_polarisation_at_fermi_level_percent": 5, "list_of_orders": [{"order": "parallel spins", "energy_meV_per_magnetic_atom": 0}, {"order": "spins opposed in all of the Gd–Gd pairs at 4.30 Å and 2/3 at 5.19 Å", "energy_meV_per_magnetic_atom": 2.2}, {"order": "spins opposed in all of the Gd–Gd pairs at 4.30 Å and none at 5.19 Å", "energy_meV_per_magnetic_atom": 2.7}, {"order": "spins opposed in none of the Gd–Gd pairs at 4.30 Å and 2/3 at 5.19 Å", "energy_meV_per_magnetic_atom": 4.3}]}, "structure": {"cell": {"a": 5.196, "c": 4.293}, "sites": [["Gd", "1a", 0, 0, 0], ["Rh", "2c", "1/3", "2/3", 0], ["Rh", "3g", 0.5, 0, 0.5]], "relaxed_in": "r²SCAN", "starting_structure": "a measured one from the Crystallography Open Database"}, "ground_state": {"method": "r²SCAN", "program": "dft", "energy_above_hull_meV_per_atom": 70}, "notes_on_the_results": {"notes": ["By their coarse meshes of k-points, the list's energies can be several meV off.", "The magnetic order is undecided, since the lowest states are too close to rank with confidence. One of them has opposed spins and no net moment, and the values are for another.", "This is the lowest state found from four collinear starts. The list's distances and energies, per Gd, are from rougher runs with fewer k-points, on the structure relaxed from parallel spins. With the two compared states relaxed and with the full k-points, the best other state lies 3.0 meV per Gd higher."]}}